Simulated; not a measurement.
{"material": "amorphous Ta₀.₆Hf₀.₄O₂.₃ on 4H-SiC", "family": "amorphous insulators on GaN and silicon carbide", "design": {"channel": "4H-SiC", "host": "Ta", "guest": "Hf", "share": 0.4, "nitrogen": 0}, "what": "one periodic stack of amorphous Ta₀.₆Hf₀.₄O₂.₃ and 4H-SiC(0001), with two interfaces", "formula": "Hf12Ta18C120H24O81Si120", "method": "Quenched from the melt with the learned potential PET-MAD, and partly relaxed in r²SCAN with the channel's inner planes held. The barriers use this stack's line-up, HSE06 edges for the channel, and dielectric-dependent PBE0 edges for the vibrating glass. The channel is two mirrored halves, whose backs are capped with hydrogen and face each other across a gap.", "check_against_measurements": {"summary": "Barriers for holes were compared with 18 photoemission values from three groups, mostly of simple oxides on GaN. A change of insulator within one group's values was 0.63 eV off, against 1.03 eV for predicting no change, but among the metal oxides alone it was hardly better than predicting no change. Barriers for electrons failed the same check (1.6 eV off, no better than no change), and oxynitrides, the interface's own dipole and the other properties are unchecked.", "properties": {"barrier for holes": {"bar": "missed, with an error in a change of 0.63 eV, where 0.5 was allowed and predicting no change gives 1.03", "least_change_taken_as_resolved": "0.65 eV"}}, "failed": {"barrier for electrons": "an error in a change of 1.63 eV, against a bar of 0.50 and 1.60 for predicting no change"}}, "known_limit": "Against 12 measured cases on GaN and SiC, ten of this method's conduction edges were within about 0.8 eV, as often high as low. MgO's was about 3 eV too low, and that of an oxide of Al and Ti 1.5 eV too high. So a change in the barrier for electrons between insulators was no better than predicting none.", "caveats": ["By our own rule, a cell is partly crystallised if its cations' strongest Bragg peak is over half a perfect crystal's. Glassy ones have 0.15 to 0.4 of it, and some lie between.", "The hybrid's gaps of these glasses can miss those of real films by about 2 eV either way. Silica's is 9.9 eV against a measured 8.9 (Afanas'ev and Stesmans, 2000), and MgO's barriers on GaN are 2.3 eV for holes and 0.1 for electrons, against a measured 1.2 and 2.8 (Supardan and colleagues, 2019)."], "quench_ps": 13.8, "partly_crystallised": false, "strongest_bragg_peak_of_the_cations": 0.326, "barriers_ev": {"electrons": 0.42, "holes": 2.074}, "r2scan_gap_at_one_k_point_ev": 2.558, "largest_force_left_ev_angstrom": 0.119, "structure_from_learned_potential": {"lattice_angstrom": [[9.228, 5.328, 0.0], [-9.228, 5.328, 0.0], [0.0, 0.0, 45.189]], "sites_fractional": [["Si", 0.9991, 0.4984, 0.6066], ["Si", 0.1686, 0.8315, 0.6058], ["Si", 0.0022, 0.9978, 0.6073], ["Si", 0.1628, 0.3326, 0.6082], ["Si", 0.3376, 0.6687, 0.6072], ["Si", 0.333, 0.1625, 0.6068], ["Si", 0.5005, 0.4971, 0.606], ["Si", 0.6671, 0.8295, 0.6058], ["Si", 0.5024, 0.9976, 0.6065], ["Si", 0.6633, 0.3272, 0.6074], ["Si", 0.8351, 0.668, 0.6052], ["Si", 0.8335, 0.1695, 0.6082], ["C", 0.1686, 0.6652, 0.593], ["C", 0.336, 0.9987, 0.5925], ["C", 0.1671, 0.1663, 0.5937], ["C", 0.3332, 0.4984, 0.594], ["C", 0.5026, 0.8331, 0.592], ["C", 0.4984, 0.3299, 0.5931], ["C", 0.6662, 0.664, 0.5917], ["C", 0.8352, 0.0004, 0.5945], ["C", 0.667, 0.1645, 0.5926], ["C", 0.8305, 0.4975, 0.5933], ["C", 0.002, 0.8332, 0.5921], ["C", 0.9987, 0.3316, 0.5923], ["Si", 0.1671, 0.6663, 0.551], ["Si", 0.3341, 1.0, 0.5508], ["Si", 0.1665, 0.1667, 0.5513], ["Si", 0.3329, 0.4996, 0.5514], ["Si", 0.5003, 0.8334, 0.5506], ["Si", 0.4996, 0.3325, 0.551], ["Si", 0.6663, 0.6661, 0.5503], ["Si", 0.8339, 0.0007, 0.5515], ["Si", 0.667, 0.1664, 0.5509], ["Si", 0.8325, 0.4991, 0.5511], ["Si", 0.0004, 0.8335, 0.5505], ["Si", 0.9995, 0.3327, 0.551], ["C", 0.1667, 0.5, 0.5369], ["C", 0.3333, 0.8333, 0.5369], ["C", 0.1667, 1.0, 0.5369], ["C", 0.3333, 0.3333, 0.5369], ["C", 0.5, 0.6667, 0.5369], ["C", 0.5, 0.1667, 0.5369], ["C", 0.6667, 0.5, 0.5369], ["C", 0.8333, 0.8333, 0.5369], ["C", 0.6667, 1.0, 0.5369], ["C", 0.8333, 0.3333, 0.5369], ["C", 0.0, 0.6667, 0.5369], ["C", 0.0, 0.1667, 0.5369], ["Si", 0.1667, 0.5, 0.495], ["Si", 0.3333, 0.8333, 0.495], ["Si", 0.1667, 1.0, 0.495], ["Si", 0.3333, 0.3333, 0.495], ["Si", 0.5, 0.6667, 0.495], ["Si", 0.5, 0.1667, 0.495], ["Si", 0.6667, 0.5, 0.495], ["Si", 0.8333, 0.8333, 0.495], ["Si", 0.6667, 1.0, 0.495], ["Si", 0.8333, 0.3333, 0.495], ["Si", 0.0, 0.6667, 0.495], ["Si", 0.0, 0.1667, 0.495], ["C", 0.1667, 0.6667, 0.481], ["C", 0.3333, 0.0, 0.481], ["C", 0.1667, 0.1667, 0.481], ["C", 0.3333, 0.5, 0.481], ["C", 0.5, 0.8333, 0.481], ["C", 0.5, 0.3333, 0.481], ["C", 0.6667, 0.6667, 0.481], ["C", 0.8333, 0.0, 0.481], ["C", 0.6667, 0.1667, 0.481], ["C", 0.8333, 0.5, 0.481], ["C", 0.0, 0.8333, 0.481], ["C", 0.0, 0.3333, 0.481], ["Si", 0.1667, 0.6667, 0.4393], ["Si", 0.3333, 0.0, 0.4393], ["Si", 0.1667, 0.1667, 0.4393], ["Si", 0.3333, 0.5, 0.4393], ["Si", 0.5, 0.8333, 0.4393], ["Si", 0.5, 0.3333, 0.4393], ["Si", 0.6667, 0.6667, 0.4393], ["Si", 0.8333, 0.0, 0.4393], ["Si", 0.6667, 0.1667, 0.4393], ["Si", 0.8333, 0.5, 0.4393], ["Si", 0.0, 0.8333, 0.4393], ["Si", 0.0, 0.3333, 0.4393], ["C", 1.0, 0.5, 0.4255], ["C", 0.1667, 0.8333, 0.4255], ["C", 0.0, 0.0, 0.4255], ["C", 0.1667, 0.3333, 0.4255], ["C", 0.3333, 0.6667, 0.4255], ["C", 0.3333, 0.1667, 0.4255], ["C", 0.5, 0.5, 0.4255], ["C", 0.6667, 0.8333, 0.4255], ["C", 0.5, 1.0, 0.4255], ["C", 0.6667, 0.3333, 0.4255], ["C", 0.8333, 0.6667, 0.4255], ["C", 0.8333, 0.1667, 0.4255], ["Si", 1.0, 0.5, 0.3836], ["Si", 0.1667, 0.8333, 0.3836], ["Si", 0.0, 0.0, 0.3836], ["Si", 0.1667, 0.3333, 0.3836], ["Si", 0.3333, 0.6667, 0.3836], ["Si", 0.3333, 0.1667, 0.3836], ["Si", 0.5, 0.5, 0.3836], ["Si", 0.6667, 0.8333, 0.3836], ["Si", 0.5, 1.0, 0.3836], ["Si", 0.6667, 0.3333, 0.3836], ["Si", 0.8333, 0.6667, 0.3836], ["Si", 0.8333, 0.1667, 0.3836], ["C", 0.1667, 0.6667, 0.3696], ["C", 0.3333, 0.0, 0.3696], ["C", 0.1667, 0.1667, 0.3696], ["C", 0.3333, 0.5, 0.3696], ["C", 0.5, 0.8333, 0.3696], ["C", 0.5, 0.3333, 0.3696], ["C", 0.6667, 0.6667, 0.3696], ["C", 0.8333, 0.0, 0.3696], ["C", 0.6667, 0.1667, 0.3696], ["C", 0.8333, 0.5, 0.3696], ["C", 0.0, 0.8333, 0.3696], ["C", 0.0, 0.3333, 0.3696], ["H", 0.1667, 0.6667, 0.3459], ["H", 0.3333, 0.0, 0.3459], ["H", 0.1667, 0.1667, 0.3459], ["H", 0.3333, 0.5, 0.3459], ["H", 0.5, 0.8333, 0.3459], ["H", 0.5, 0.3333, 0.3459], ["H", 0.6667, 0.6667, 0.3459], ["H", 0.8333, 0.0, 0.3459], ["H", 0.6667, 0.1667, 0.3459], ["H", 0.8333, 0.5, 0.3459], ["H", 0.0, 0.8333, 0.3459], ["H", 0.0, 0.3333, 0.3459], ["Si", 0.0009, 0.5011, 0.0007], ["Si", 0.1654, 0.8369, 0.9998], ["Si", 0.9961, 0.0036, 0.9999], ["Si", 0.1652, 0.3369, 0.9998], ["Si", 0.3351, 0.6762, 0.0002], ["Si", 0.332, 0.173, 0.9998], ["Si", 0.4994, 0.5051, 0.9994], ["Si", 0.6683, 0.841, 0.9999], ["Si", 0.5034, 0.0086, 0.0006], ["Si", 0.6694, 0.3405, 0.0007], ["Si", 0.8351, 0.6697, 0.9996], ["Si", 0.834, 0.1705, 0.0009], ["C", 0.1663, 0.6708, 0.0138], ["C", 0.3334, 0.0043, 0.0131], ["C", 0.1648, 0.1697, 0.0137], ["C", 0.3326, 0.506, 0.0133], ["C", 0.5016, 0.8403, 0.014], ["C", 0.5005, 0.3381, 0.0138], ["C", 0.6675, 0.6714, 0.0128], ["C", 0.8328, 0.004, 0.0151], ["C", 0.6676, 0.1721, 0.0141], ["C", 0.8357, 0.5042, 0.0145], ["C", 0.0007, 0.8381, 0.0132], ["C", 0.0003, 0.3359, 0.0145], ["Si", 0.1665, 0.6673, 0.0557], ["Si", 0.3332, 0.0007, 0.0555], ["Si", 0.1661, 0.1671, 0.0555], ["Si", 0.3331, 0.5011, 0.0553], ["Si", 0.5005, 0.8346, 0.0558], ["Si", 0.5, 0.3342, 0.0555], ["Si", 0.6668, 0.6674, 0.0551], ["Si", 0.8334, 0.0006, 0.0561], ["Si", 0.6667, 0.1673, 0.0559], ["Si", 0.8337, 0.5007, 0.0559], ["Si", 0.0002, 0.8342, 0.0554], ["Si", 0.0002, 0.3335, 0.0559], ["C", 0.1667, 0.5, 0.0695], ["C", 0.3333, 0.8333, 0.0695], ["C", 0.1667, 1.0, 0.0695], ["C", 0.3333, 0.3333, 0.0695], ["C", 0.5, 0.6667, 0.0695], ["C", 0.5, 0.1667, 0.0695], ["C", 0.6667, 0.5, 0.0695], ["C", 0.8333, 0.8333, 0.0695], ["C", 0.6667, 1.0, 0.0695], ["C", 0.8333, 0.3333, 0.0695], ["C", 0.0, 0.6667, 0.0695], ["C", 0.0, 0.1667, 0.0695], ["Si", 0.1667, 0.5, 0.1114], ["Si", 0.3333, 0.8333, 0.1114], ["Si", 0.1667, 1.0, 0.1114], ["Si", 0.3333, 0.3333, 0.1114], ["Si", 0.5, 0.6667, 0.1114], ["Si", 0.5, 0.1667, 0.1114], ["Si", 0.6667, 0.5, 0.1114], ["Si", 0.8333, 0.8333, 0.1114], ["Si", 0.6667, 1.0, 0.1114], ["Si", 0.8333, 0.3333, 0.1114], ["Si", 0.0, 0.6667, 0.1114], ["Si", 0.0, 0.1667, 0.1114], ["C", 0.1667, 0.6667, 0.1254], ["C", 0.3333, 0.0, 0.1254], ["C", 0.1667, 0.1667, 0.1254], ["C", 0.3333, 0.5, 0.1254], ["C", 0.5, 0.8333, 0.1254], ["C", 0.5, 0.3333, 0.1254], ["C", 0.6667, 0.6667, 0.1254], ["C", 0.8333, 0.0, 0.1254], ["C", 0.6667, 0.1667, 0.1254], ["C", 0.8333, 0.5, 0.1254], ["C", 0.0, 0.8333, 0.1254], ["C", 0.0, 0.3333, 0.1254], ["Si", 0.1667, 0.6667, 0.1672], ["Si", 0.3333, 0.0, 0.1672], ["Si", 0.1667, 0.1667, 0.1672], ["Si", 0.3333, 0.5, 0.1672], ["Si", 0.5, 0.8333, 0.1672], ["Si", 0.5, 0.3333, 0.1672], ["Si", 0.6667, 0.6667, 0.1672], ["Si", 0.8333, 0.0, 0.1672], ["Si", 0.6667, 0.1667, 0.1672], ["Si", 0.8333, 0.5, 0.1672], ["Si", 0.0, 0.8333, 0.1672], ["Si", 0.0, 0.3333, 0.1672], ["C", 1.0, 0.5, 0.181], ["C", 0.1667, 0.8333, 0.181], ["C", 0.0, 0.0, 0.181], ["C", 0.1667, 0.3333, 0.181], ["C", 0.3333, 0.6667, 0.181], ["C", 0.3333, 0.1667, 0.181], ["C", 0.5, 0.5, 0.181], ["C", 0.6667, 0.8333, 0.181], ["C", 0.5, 1.0, 0.181], ["C", 0.6667, 0.3333, 0.181], ["C", 0.8333, 0.6667, 0.181], ["C", 0.8333, 0.1667, 0.181], ["Si", 1.0, 0.5, 0.2229], ["Si", 0.1667, 0.8333, 0.2229], ["Si", 0.0, 0.0, 0.2229], ["Si", 0.1667, 0.3333, 0.2229], ["Si", 0.3333, 0.6667, 0.2229], ["Si", 0.3333, 0.1667, 0.2229], ["Si", 0.5, 0.5, 0.2229], ["Si", 0.6667, 0.8333, 0.2229], ["Si", 0.5, 1.0, 0.2229], ["Si", 0.6667, 0.3333, 0.2229], ["Si", 0.8333, 0.6667, 0.2229], ["Si", 0.8333, 0.1667, 0.2229], ["C", 0.1667, 0.6667, 0.2368], ["C", 0.3333, 0.0, 0.2368], ["C", 0.1667, 0.1667, 0.2368], ["C", 0.3333, 0.5, 0.2368], ["C", 0.5, 0.8333, 0.2368], ["C", 0.5, 0.3333, 0.2368], ["C", 0.6667, 0.6667, 0.2368], ["C", 0.8333, 0.0, 0.2368], ["C", 0.6667, 0.1667, 0.2368], ["C", 0.8333, 0.5, 0.2368], ["C", 0.0, 0.8333, 0.2368], ["C", 0.0, 0.3333, 0.2368], ["H", 0.1667, 0.6667, 0.2605], ["H", 0.3333, 0.0, 0.2605], ["H", 0.1667, 0.1667, 0.2605], ["H", 0.3333, 0.5, 0.2605], ["H", 0.5, 0.8333, 0.2605], ["H", 0.5, 0.3333, 0.2605], ["H", 0.6667, 0.6667, 0.2605], ["H", 0.8333, 0.0, 0.2605], ["H", 0.6667, 0.1667, 0.2605], ["H", 0.8333, 0.5, 0.2605], ["H", 0.0, 0.8333, 0.2605], ["H", 0.0, 0.3333, 0.2605], ["Hf", 0.7888, 0.4509, 0.728], ["O", 0.8312, 0.6841, 0.6414], ["O", 0.5561, 0.9837, 0.8512], ["O", 0.1717, 0.8451, 0.6416], ["O", 0.4761, 0.6296, 0.763], ["Hf", 0.4566, 0.121, 0.7509], ["Ta", 0.6288, 0.4377, 0.8768], ["O", 0.0051, 0.4929, 0.9644], ["O", 0.8298, 0.3436, 0.9207], ["O", 0.7787, 0.5736, 0.8994], ["O", 0.8065, 0.888, 0.9061], ["O", 0.0966, 0.1351, 0.7792], ["Ta", 0.1682, 0.6846, 0.874], ["O", 0.3331, 0.7796, 0.9051], ["O", 0.3423, 0.2222, 0.7445], ["O", 0.0514, 0.4465, 0.809], ["Ta", 0.5148, 0.8211, 0.6712], ["O", 0.0754, 0.9236, 0.8965], ["O", 0.6714, 0.9194, 0.7712], ["O", 0.3651, 0.7652, 0.699], ["O", 0.9315, 0.0123, 0.7379], ["O", 0.8001, 0.3187, 0.6943], ["O", 0.6411, 0.2984, 0.6432], ["O", 0.3438, 0.7144, 0.9643], ["O", 0.8006, 0.273, 0.8386], ["Ta", 0.1775, 0.7075, 0.7139], ["O", 0.8731, 0.0881, 0.8595], ["O", 0.3656, 0.6918, 0.6428], ["O", 0.1793, 0.1144, 0.6983], ["O", 0.3771, 0.0417, 0.914], ["O", 0.5686, 0.1221, 0.7959], ["Hf", 0.8788, 0.5456, 0.9339], ["Ta", 0.2634, 0.0588, 0.8811], ["Ta", 0.6707, 0.6277, 0.6671], ["O", 0.5858, 0.7094, 0.6922], ["Ta", 0.9967, 0.2927, 0.8359], ["O", 0.8345, 0.4939, 0.7912], ["Ta", 0.707, 0.1229, 0.8703], ["O", 0.0459, 0.3735, 0.8746], ["O", 0.8807, 0.1536, 0.8001], ["Hf", 0.2823, 0.4369, 0.8717], ["O", 0.5135, 0.9927, 0.6434], ["Hf", 0.403, 0.9834, 0.8217], ["O", 0.2753, 0.6102, 0.8569], ["O", 0.3271, 0.1849, 0.9639], ["Hf", 0.3516, 0.3434, 0.9365], ["O", 0.1451, 0.3323, 0.6439], ["O", 0.8475, 0.6624, 0.9641], ["Hf", 0.9997, 0.3486, 0.6702], ["Hf", 0.6071, 0.206, 0.9293], ["Hf", 0.2437, 0.1683, 0.8107], ["O", 0.6813, 0.3458, 0.9646], ["Ta", 0.0523, 0.5713, 0.7758], ["O", 0.1846, 0.3039, 0.8357], ["Ta", 0.6318, 0.1681, 0.6749], ["O", 0.4982, 0.1497, 0.7026], ["O", 0.303, 0.038, 0.7899], ["O", 0.9716, 0.0001, 0.9639], ["O", 0.9802, 0.1735, 0.9178], ["Hf", 0.0429, 0.3747, 0.9286], ["O", 0.6611, 0.8108, 0.6422], ["Ta", 0.1699, 0.9946, 0.6663], ["O", 0.0661, 0.5992, 0.9116], ["Ta", 0.3363, 0.8594, 0.9405], ["O", 0.3222, 0.1414, 0.6435], ["Ta", 0.4676, 0.8008, 0.7674], ["O", 0.9862, 0.6346, 0.7392], ["O", 0.4844, 0.4988, 0.9636], ["O", 0.0867, 0.5383, 0.695], ["O", 0.2337, 0.6601, 0.754], ["O", 0.7312, 0.5404, 0.6936], ["O", 0.1069, 0.038, 0.8464], ["O", 0.3818, 0.1498, 0.8454], ["O", 0.8302, 0.1849, 0.6447], ["O", 0.1746, 0.8375, 0.9626], ["O", 0.2507, 0.3903, 0.7426], ["O", 0.9295, 0.3828, 0.7558], ["O", 0.9949, 0.4932, 0.6419], ["O", 0.527, 0.3409, 0.9184], ["O", 0.518, 0.4982, 0.6429], ["O", 0.2567, 0.4559, 0.915], ["O", 0.2661, 0.2304, 0.8938], ["O", 0.4884, 0.4947, 0.874], ["Ta", 0.8776, 0.9891, 0.7773], ["O", 0.7033, 0.4911, 0.8396], ["O", 0.5038, 0.0199, 0.9626], ["Ta", 0.8312, 0.0102, 0.9386], ["O", 0.6418, 0.0016, 0.6893], ["O", 0.4214, 0.9233, 0.7451], ["O", 0.1636, 0.3377, 0.9635], ["O", 0.0358, 0.2547, 0.706], ["O", 0.667, 0.2597, 0.7504], ["Hf", 0.8833, 0.6642, 0.8201], ["Ta", 0.4364, 0.433, 0.7589], ["O", 0.1536, 0.8569, 0.6978], ["O", 0.6258, 0.2454, 0.8816], ["O", 0.8346, 0.1691, 0.9648], ["Ta", 0.1281, 0.1907, 0.7308], ["O", 0.6774, 0.8662, 0.9642], ["O", 0.2615, 0.8829, 0.8593], ["O", 0.3988, 0.8056, 0.8041], ["O", 0.0168, 0.9902, 0.6442], ["O", 0.6182, 0.4716, 0.7458], ["O", 0.8326, 0.7799, 0.8512], ["Hf", 0.7773, 0.2774, 0.7891], ["O", 0.0772, 0.7259, 0.7992], ["Ta", 0.9324, 0.9411, 0.8723], ["O", 0.6785, 0.0612, 0.9115], ["O", 0.0013, 0.6382, 0.8531], ["O", 0.8748, 0.831, 0.7943], ["O", 0.4087, 0.3638, 0.7975]]}, "structure_after_r2scan": {"lattice_angstrom": [[9.228, 5.328, 0.0], [-9.228, 5.328, 0.0], [0.0, 0.0, 45.189]], "sites_fractional": [["Si", 0.9987, 0.4972, 0.6064], ["Si", 0.1677, 0.8299, 0.6052], ["Si", 0.0023, 0.9964, 0.607], ["Si", 0.1628, 0.3316, 0.6078], ["Si", 0.3374, 0.6676, 0.607], ["Si", 0.3327, 0.1613, 0.6063], ["Si", 0.5005, 0.4956, 0.6058], ["Si", 0.6669, 0.8279, 0.6055], ["Si", 0.502, 0.9959, 0.6061], ["Si", 0.6629, 0.3253, 0.6071], ["Si", 0.8348, 0.6666, 0.605], ["Si", 0.8331, 0.1679, 0.6078], ["C", 0.1682, 0.6639, 0.5929], ["C", 0.3358, 0.9975, 0.5923], ["C", 0.167, 0.1654, 0.5935], ["C", 0.3333, 0.4975, 0.5939], ["C", 0.5025, 0.8317, 0.5919], ["C", 0.4983, 0.3287, 0.593], ["C", 0.6661, 0.6627, 0.5915], ["C", 0.835, 0.999, 0.5945], ["C", 0.6667, 0.1631, 0.5924], ["C", 0.8302, 0.4963, 0.5932], ["C", 0.0013, 0.8317, 0.5918], ["C", 0.9986, 0.3307, 0.5922], ["Si", 0.1671, 0.666, 0.551], ["Si", 0.3341, 0.9997, 0.5507], ["Si", 0.1665, 0.1666, 0.5513], ["Si", 0.3329, 0.4995, 0.5514], ["Si", 0.5003, 0.8332, 0.5505], ["Si", 0.4995, 0.3323, 0.5509], ["Si", 0.6662, 0.6658, 0.5503], ["Si", 0.834, 0.0004, 0.5514], ["Si", 0.667, 0.1661, 0.5509], ["Si", 0.8323, 0.4988, 0.5511], ["Si", 0.0002, 0.8332, 0.5504], ["Si", 0.9995, 0.3325, 0.5509], ["C", 0.1667, 0.5, 0.5369], ["C", 0.3333, 0.8333, 0.5369], ["C", 0.1667, 1.0, 0.5369], ["C", 0.3333, 0.3333, 0.5369], ["C", 0.5, 0.6667, 0.5369], ["C", 0.5, 0.1667, 0.5369], ["C", 0.6667, 0.5, 0.5369], ["C", 0.8333, 0.8333, 0.5369], ["C", 0.6667, 1.0, 0.5369], ["C", 0.8333, 0.3333, 0.5369], ["C", 0.0, 0.6667, 0.5369], ["C", 0.0, 0.1667, 0.5369], ["Si", 0.1667, 0.5, 0.495], ["Si", 0.3333, 0.8333, 0.495], ["Si", 0.1667, 1.0, 0.495], ["Si", 0.3333, 0.3333, 0.495], ["Si", 0.5, 0.6667, 0.495], ["Si", 0.5, 0.1667, 0.495], ["Si", 0.6667, 0.5, 0.495], ["Si", 0.8333, 0.8333, 0.495], ["Si", 0.6667, 1.0, 0.495], ["Si", 0.8333, 0.3333, 0.495], ["Si", 0.0, 0.6667, 0.495], ["Si", 0.0, 0.1667, 0.495], ["C", 0.1667, 0.6667, 0.481], ["C", 0.3333, 0.0, 0.481], ["C", 0.1667, 0.1667, 0.481], ["C", 0.3333, 0.5, 0.481], ["C", 0.5, 0.8333, 0.481], ["C", 0.5, 0.3333, 0.481], ["C", 0.6667, 0.6667, 0.481], ["C", 0.8333, 0.0, 0.481], ["C", 0.6667, 0.1667, 0.481], ["C", 0.8333, 0.5, 0.481], ["C", 0.0, 0.8333, 0.481], ["C", 0.0, 0.3333, 0.481], ["Si", 0.1667, 0.6667, 0.4393], ["Si", 0.3333, 0.0, 0.4393], ["Si", 0.1667, 0.1667, 0.4393], ["Si", 0.3333, 0.5, 0.4393], ["Si", 0.5, 0.8333, 0.4393], ["Si", 0.5, 0.3333, 0.4393], ["Si", 0.6667, 0.6667, 0.4393], ["Si", 0.8333, 0.0, 0.4393], ["Si", 0.6667, 0.1667, 0.4393], ["Si", 0.8333, 0.5, 0.4393], ["Si", 0.0, 0.8333, 0.4393], ["Si", 0.0, 0.3333, 0.4393], ["C", 1.0, 0.5, 0.4255], ["C", 0.1667, 0.8333, 0.4255], ["C", 0.0, 0.0, 0.4255], ["C", 0.1667, 0.3333, 0.4255], ["C", 0.3333, 0.6667, 0.4255], ["C", 0.3333, 0.1667, 0.4255], ["C", 0.5, 0.5, 0.4255], ["C", 0.6667, 0.8333, 0.4255], ["C", 0.5, 1.0, 0.4255], ["C", 0.6667, 0.3333, 0.4255], ["C", 0.8333, 0.6667, 0.4255], ["C", 0.8333, 0.1667, 0.4255], ["Si", 1.0, 0.5, 0.3836], ["Si", 0.1667, 0.8333, 0.3836], ["Si", 0.0, 0.0, 0.3836], ["Si", 0.1667, 0.3333, 0.3836], ["Si", 0.3333, 0.6667, 0.3836], ["Si", 0.3333, 0.1667, 0.3836], ["Si", 0.5, 0.5, 0.3836], ["Si", 0.6667, 0.8333, 0.3836], ["Si", 0.5, 1.0, 0.3836], ["Si", 0.6667, 0.3333, 0.3836], ["Si", 0.8333, 0.6667, 0.3836], ["Si", 0.8333, 0.1667, 0.3836], ["C", 0.1667, 0.6667, 0.3696], ["C", 0.3333, 0.0, 0.3696], ["C", 0.1667, 0.1667, 0.3696], ["C", 0.3333, 0.5, 0.3696], ["C", 0.5, 0.8333, 0.3696], ["C", 0.5, 0.3333, 0.3696], ["C", 0.6667, 0.6667, 0.3696], ["C", 0.8333, 0.0, 0.3696], ["C", 0.6667, 0.1667, 0.3696], ["C", 0.8333, 0.5, 0.3696], ["C", 0.0, 0.8333, 0.3696], ["C", 0.0, 0.3333, 0.3696], ["H", 0.1667, 0.6667, 0.3459], ["H", 0.3333, 0.0, 0.3459], ["H", 0.1667, 0.1667, 0.3459], ["H", 0.3333, 0.5, 0.3459], ["H", 0.5, 0.8333, 0.3459], ["H", 0.5, 0.3333, 0.3459], ["H", 0.6667, 0.6667, 0.3459], ["H", 0.8333, 0.0, 0.3459], ["H", 0.6667, 0.1667, 0.3459], ["H", 0.8333, 0.5, 0.3459], ["H", 0.0, 0.8333, 0.3459], ["H", 0.0, 0.3333, 0.3459], ["Si", 0.9999, 0.4995, 0.0007], ["Si", 0.1648, 0.8352, 0.9998], ["Si", 0.9956, 0.0017, 0.9998], ["Si", 0.1646, 0.3351, 0.9999], ["Si", 0.3345, 0.674, 0.0003], ["Si", 0.3312, 0.1708, 0.9997], ["Si", 0.4984, 0.5028, 0.9991], ["Si", 0.6671, 0.8391, 0.9999], ["Si", 0.5025, 0.0065, 0.0007], ["Si", 0.6686, 0.3388, 0.0004], ["Si", 0.8341, 0.6679, 0.9994], ["Si", 0.8339, 0.1692, 0.0007], ["C", 0.1655, 0.6691, 0.0137], ["C", 0.3328, 0.0029, 0.013], ["C", 0.1642, 0.1679, 0.0136], ["C", 0.3323, 0.5044, 0.0131], ["C", 0.501, 0.8387, 0.014], ["C", 0.4999, 0.3364, 0.0136], ["C", 0.6665, 0.6697, 0.0125], ["C", 0.8324, 0.0027, 0.0148], ["C", 0.6673, 0.1707, 0.0138], ["C", 0.8346, 0.5026, 0.0143], ["C", 0.9998, 0.8365, 0.013], ["C", 0.9999, 0.3346, 0.0144], ["Si", 0.1663, 0.6669, 0.0556], ["Si", 0.3331, 0.0005, 0.0555], ["Si", 0.1659, 0.1667, 0.0555], ["Si", 0.333, 0.5008, 0.0553], ["Si", 0.5004, 0.8343, 0.0558], ["Si", 0.5, 0.3339, 0.0554], ["Si", 0.6666, 0.667, 0.055], ["Si", 0.8333, 0.0004, 0.056], ["Si", 0.6666, 0.1671, 0.0558], ["Si", 0.8335, 0.5003, 0.0558], ["Si", 0.0, 0.8339, 0.0554], ["Si", 0.0, 0.3332, 0.0559], ["C", 0.1667, 0.5, 0.0695], ["C", 0.3333, 0.8333, 0.0695], ["C", 0.1667, 1.0, 0.0695], ["C", 0.3333, 0.3333, 0.0695], ["C", 0.5, 0.6667, 0.0695], ["C", 0.5, 0.1667, 0.0695], ["C", 0.6667, 0.5, 0.0695], ["C", 0.8333, 0.8333, 0.0695], ["C", 0.6667, 1.0, 0.0695], ["C", 0.8333, 0.3333, 0.0695], ["C", 0.0, 0.6667, 0.0695], ["C", 0.0, 0.1667, 0.0695], ["Si", 0.1667, 0.5, 0.1114], ["Si", 0.3333, 0.8333, 0.1114], ["Si", 0.1667, 1.0, 0.1114], ["Si", 0.3333, 0.3333, 0.1114], ["Si", 0.5, 0.6667, 0.1114], ["Si", 0.5, 0.1667, 0.1114], ["Si", 0.6667, 0.5, 0.1114], ["Si", 0.8333, 0.8333, 0.1114], ["Si", 0.6667, 1.0, 0.1114], ["Si", 0.8333, 0.3333, 0.1114], ["Si", 0.0, 0.6667, 0.1114], ["Si", 0.0, 0.1667, 0.1114], ["C", 0.1667, 0.6667, 0.1254], ["C", 0.3333, 0.0, 0.1254], ["C", 0.1667, 0.1667, 0.1254], ["C", 0.3333, 0.5, 0.1254], ["C", 0.5, 0.8333, 0.1254], ["C", 0.5, 0.3333, 0.1254], ["C", 0.6667, 0.6667, 0.1254], ["C", 0.8333, 0.0, 0.1254], ["C", 0.6667, 0.1667, 0.1254], ["C", 0.8333, 0.5, 0.1254], ["C", 0.0, 0.8333, 0.1254], ["C", 0.0, 0.3333, 0.1254], ["Si", 0.1667, 0.6667, 0.1672], ["Si", 0.3333, 0.0, 0.1672], ["Si", 0.1667, 0.1667, 0.1672], ["Si", 0.3333, 0.5, 0.1672], ["Si", 0.5, 0.8333, 0.1672], ["Si", 0.5, 0.3333, 0.1672], ["Si", 0.6667, 0.6667, 0.1672], ["Si", 0.8333, 0.0, 0.1672], ["Si", 0.6667, 0.1667, 0.1672], ["Si", 0.8333, 0.5, 0.1672], ["Si", 0.0, 0.8333, 0.1672], ["Si", 0.0, 0.3333, 0.1672], ["C", 1.0, 0.5, 0.181], ["C", 0.1667, 0.8333, 0.181], ["C", 0.0, 0.0, 0.181], ["C", 0.1667, 0.3333, 0.181], ["C", 0.3333, 0.6667, 0.181], ["C", 0.3333, 0.1667, 0.181], ["C", 0.5, 0.5, 0.181], ["C", 0.6667, 0.8333, 0.181], ["C", 0.5, 1.0, 0.181], ["C", 0.6667, 0.3333, 0.181], ["C", 0.8333, 0.6667, 0.181], ["C", 0.8333, 0.1667, 0.181], ["Si", 1.0, 0.5, 0.2229], ["Si", 0.1667, 0.8333, 0.2229], ["Si", 0.0, 0.0, 0.2229], ["Si", 0.1667, 0.3333, 0.2229], ["Si", 0.3333, 0.6667, 0.2229], ["Si", 0.3333, 0.1667, 0.2229], ["Si", 0.5, 0.5, 0.2229], ["Si", 0.6667, 0.8333, 0.2229], ["Si", 0.5, 1.0, 0.2229], ["Si", 0.6667, 0.3333, 0.2229], ["Si", 0.8333, 0.6667, 0.2229], ["Si", 0.8333, 0.1667, 0.2229], ["C", 0.1667, 0.6667, 0.2368], ["C", 0.3333, 0.0, 0.2368], ["C", 0.1667, 0.1667, 0.2368], ["C", 0.3333, 0.5, 0.2368], ["C", 0.5, 0.8333, 0.2368], ["C", 0.5, 0.3333, 0.2368], ["C", 0.6667, 0.6667, 0.2368], ["C", 0.8333, 0.0, 0.2368], ["C", 0.6667, 0.1667, 0.2368], ["C", 0.8333, 0.5, 0.2368], ["C", 0.0, 0.8333, 0.2368], ["C", 0.0, 0.3333, 0.2368], ["H", 0.1667, 0.6667, 0.2605], ["H", 0.3333, 0.0, 0.2605], ["H", 0.1667, 0.1667, 0.2605], ["H", 0.3333, 0.5, 0.2605], ["H", 0.5, 0.8333, 0.2605], ["H", 0.5, 0.3333, 0.2605], ["H", 0.6667, 0.6667, 0.2605], ["H", 0.8333, 0.0, 0.2605], ["H", 0.6667, 0.1667, 0.2605], ["H", 0.8333, 0.5, 0.2605], ["H", 0.0, 0.8333, 0.2605], ["H", 0.0, 0.3333, 0.2605], ["Hf", 0.7844, 0.4403, 0.7278], ["O", 0.8316, 0.6819, 0.6412], ["O", 0.5536, 0.9789, 0.8507], ["O", 0.1699, 0.842, 0.6411], ["O", 0.471, 0.6182, 0.764], ["Hf", 0.4489, 0.1082, 0.7503], ["Ta", 0.6248, 0.4301, 0.8768], ["O", 0.0011, 0.4893, 0.9644], ["O", 0.8238, 0.3345, 0.9202], ["O", 0.7753, 0.5665, 0.899], ["O", 0.8032, 0.8829, 0.906], ["O", 0.0879, 0.1229, 0.7788], ["Ta", 0.1605, 0.6706, 0.874], ["O", 0.3209, 0.7708, 0.9054], ["O", 0.3351, 0.2091, 0.7446], ["O", 0.0465, 0.435, 0.8079], ["Ta", 0.5163, 0.8156, 0.671], ["O", 0.0704, 0.9129, 0.8957], ["O", 0.6618, 0.9109, 0.7684], ["O", 0.3686, 0.7501, 0.6998], ["O", 0.9248, 0.0029, 0.7369], ["O", 0.7986, 0.3121, 0.694], ["O", 0.6395, 0.2949, 0.6429], ["O", 0.3425, 0.7095, 0.9642], ["O", 0.7942, 0.2614, 0.8377], ["Ta", 0.1826, 0.7042, 0.7142], ["O", 0.8686, 0.079, 0.8589], ["O", 0.3647, 0.6899, 0.6427], ["O", 0.1741, 0.1051, 0.6983], ["O", 0.3746, 0.0344, 0.9134], ["O", 0.5582, 0.1089, 0.7945], ["Hf", 0.8705, 0.5364, 0.9344], ["Ta", 0.2595, 0.0486, 0.8808], ["Ta", 0.6715, 0.6214, 0.6668], ["O", 0.5904, 0.7063, 0.6918], ["Ta", 0.9908, 0.283, 0.8351], ["O", 0.827, 0.4828, 0.7903], ["Ta", 0.7037, 0.1156, 0.8705], ["O", 0.0403, 0.3693, 0.873], ["O", 0.8716, 0.1417, 0.7987], ["Hf", 0.277, 0.4255, 0.8712], ["O", 0.5131, 0.9889, 0.6431], ["Hf", 0.3959, 0.9705, 0.8215], ["O", 0.2729, 0.6019, 0.8569], ["O", 0.3263, 0.1806, 0.9636], ["Hf", 0.3483, 0.3381, 0.9366], ["O", 0.1444, 0.3306, 0.6436], ["O", 0.8453, 0.6595, 0.9638], ["Hf", 0.9998, 0.347, 0.6696], ["Hf", 0.6036, 0.1991, 0.9295], ["Hf", 0.2351, 0.1545, 0.8101], ["O", 0.6808, 0.3436, 0.9641], ["Ta", 0.0449, 0.5596, 0.7751], ["O", 0.1775, 0.2922, 0.8352], ["Ta", 0.6303, 0.1627, 0.6742], ["O", 0.4937, 0.1414, 0.7017], ["O", 0.293, 0.0228, 0.7899], ["O", 0.9709, 0.9963, 0.9635], ["O", 0.9764, 0.1683, 0.917], ["Hf", 0.0372, 0.3673, 0.9294], ["O", 0.6602, 0.8068, 0.6419], ["Ta", 0.1719, 0.9915, 0.6656], ["O", 0.0553, 0.584, 0.9112], ["Ta", 0.3341, 0.854, 0.9408], ["O", 0.3223, 0.14, 0.6432], ["Ta", 0.4573, 0.787, 0.7663], ["O", 0.9844, 0.6245, 0.7384], ["O", 0.4821, 0.4932, 0.9632], ["O", 0.0911, 0.5372, 0.6944], ["O", 0.228, 0.6431, 0.7544], ["O", 0.7295, 0.5308, 0.6932], ["O", 0.1006, 0.027, 0.8458], ["O", 0.3755, 0.1378, 0.8448], ["O", 0.8288, 0.1825, 0.6443], ["O", 0.1739, 0.8349, 0.9625], ["O", 0.2476, 0.3804, 0.7422], ["O", 0.9208, 0.3707, 0.7553], ["O", 0.9927, 0.49, 0.6417], ["O", 0.5237, 0.3335, 0.9181], ["O", 0.518, 0.4947, 0.6427], ["O", 0.2488, 0.4446, 0.9142], ["O", 0.2629, 0.2209, 0.8931], ["O", 0.4834, 0.486, 0.8734], ["Ta", 0.8669, 0.977, 0.776], ["O", 0.698, 0.4802, 0.8394], ["O", 0.5026, 0.0168, 0.9625], ["Ta", 0.8295, 0.005, 0.9387], ["O", 0.6413, 0.9973, 0.6889], ["O", 0.4005, 0.9062, 0.7443], ["O", 0.162, 0.3336, 0.9634], ["O", 0.0336, 0.2485, 0.7053], ["O", 0.6601, 0.2459, 0.7493], ["Hf", 0.8763, 0.6534, 0.8196], ["Ta", 0.4304, 0.4213, 0.7591], ["O", 0.1636, 0.8549, 0.6974], ["O", 0.6232, 0.2386, 0.8812], ["O", 0.8369, 0.1684, 0.9643], ["Ta", 0.1212, 0.1809, 0.7303], ["O", 0.6745, 0.8634, 0.964], ["O", 0.2542, 0.8702, 0.859], ["O", 0.3958, 0.7958, 0.8034], ["O", 0.019, 0.9888, 0.6439], ["O", 0.6106, 0.4579, 0.7452], ["O", 0.827, 0.771, 0.8506], ["Hf", 0.7677, 0.2644, 0.7884], ["O", 0.0688, 0.715, 0.7983], ["Ta", 0.9271, 0.9314, 0.8719], ["O", 0.6733, 0.052, 0.9116], ["O", 0.9967, 0.6285, 0.8521], ["O", 0.8634, 0.8183, 0.793], ["O", 0.401, 0.3501, 0.7975]]}, "definitions": "The barrier for holes is the channel's valence edge less the insulator's, and that for electrons is the insulator's conduction edge less the channel's. By our own rule, the glass's valence edge passes over one filled level for every 20 anions, which in oxides usually puts it 0.2 to 0.7 eV under the highest, and with nitrogen can put it further. Its conduction edge passes over up to as many empty levels that are spread over fewer than ten atoms.", "run_times": ["r²SCAN and HSE06 on the channel's crystal (8 atoms): 8 s on 16 vCPUs (Intel Xeon).", "melt, quench and vibrations of the glass with PET-MAD, 6 runs (99 atoms): 2,014 to 2,420 s each on 4 vCPUs (AMD EPYC).", "r²SCAN relaxation of the glass in the DFT code, 6 runs (99 atoms): 110 to 450 s each on 16 vCPUs (AMD EPYC, Intel Xeon).", "levels of the glass in the DFT code, once with HSE06 and twice with dielectric-dependent PBE0, 6 runs (99 atoms): 310 to 580 s each on 16 vCPUs (AMD EPYC, Intel Xeon).", "melt and quench of the insulator on the channel with PET-MAD, 10 runs (279 atoms): 1,137 to 3,322 s each on 16 vCPUs (AMD EPYC, Intel Xeon).", "r²SCAN relaxation of the stack in the DFT code, 10 runs (375 atoms): 276 to 710 s each on 16 vCPUs (AMD EPYC, Intel Xeon)."]}